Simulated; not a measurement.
{"formula": "K3FeAs2", "space_group": "Ibam", "property": "electric field gradients and quadrupole couplings", "method": {"name": "r²SCAN+rVV10", "program": "dft", "known_error": "In our tests on 74 crystals, none a known magnet or with a U, 83 quadrupole couplings lay typically 10% from the measured ones, but small ones can be far off, and in four salts with nearly degenerate d orbitals Fe's Mössbauer splittings were mostly 1.6 to 3 times too large."}, "notes": ["The gradients are for atoms at rest. Vzz is the tensor's principal value of largest size. A coupling is the size of eQVzz/h, for the isotope's tabulated quadrupole moment Q (Stone, IAEA, INDC(NDS)-0833, 2021). A site's number counts its element's sites in the structure's order.", "The gradients are those of the magnetic state, whose order, uneven filling of the orbitals or slight distortion can give a site a gradient or an asymmetry that the structure's symmetry forbids. Where it makes a site's atoms differ, the largest is given. An NQR line leaves out the hyperfine field of that order, which would split it.", "The remaining notes are on the crystal's structure and ground state.", "r²SCAN puts the magnetic metals Cr, Fe and Co too low in energy beside many of their compounds, so one that has been made can seem unstable, most of all where that element is among its competing phases.", "r²SCAN's large moments can open a gap in a chalcogenide or pnictide of Fe, Co or Ni that is really a metal, as FeSe is, though a real gap may also be over twice as wide.", "r²SCAN+rVV10 can choose the wrong magnetic order, or give one to a crystal that really has none."], "caution": "Some of these results are doubtful; see the notes after them.", "structure": {"cell": {"a": 7.812, "b": 14.365, "c": 6.332}, "sites": [["K", "4a", 0, 0, 0.25], ["K", "8j", 0.2045, 0.3189, 0], ["Fe", "4b", 0.5, 0, 0.25], ["As", "8j", 0.1764, 0.5915, 0]], "relaxed_in": "r²SCAN+rVV10", "starting_structure": "a calculated one from the Alexandria database"}, "values": {"sites": {"K1": {"Vzz_1e21_V_per_m2": -4.66, "asymmetry": 0.18, "isotope": "39K", "quadrupole_coupling_size_MHz": 6.79, "highest_NQR_line_MHz": 3.41}, "K2": {"Vzz_1e21_V_per_m2": 2.8, "asymmetry": 0.84, "isotope": "39K", "quadrupole_coupling_size_MHz": 4.08, "highest_NQR_line_MHz": 2.27}, "Fe": {"Vzz_1e21_V_per_m2": -0.77, "asymmetry": 0.77}, "As": {"Vzz_1e21_V_per_m2": -5.2, "asymmetry": 0.19, "Vzz_axis": "at 85° to its shortest bond (to Fe)", "isotope": "75As", "quadrupole_coupling_size_MHz": 39.1, "highest_NQR_line_MHz": 19.7}}}, "ground_state": {"method": "r²SCAN+rVV10", "program": "dft", "energy_above_hull_meV_per_atom": 32, "magnetic_order": "antiferromagnetic"}, "notes_on_the_results": {"notes": ["By Löwdin's projections, As's p orbital along the axis of Vzz holds 1.61 electrons, and the two across it 1.48 each on average. These counts move charge from anions to cations, so they compare only between sites with like neighbours, and to about 0.03 electron. In our tests an imbalance of under 0.2 electron followed the gradient poorly.", "Where the asymmetry is near 1, Vzz's sign and axis say little."]}, "run_times": {"this_property": ["r²SCAN+rVV10 single point with electric field gradients (24 atoms, 60 k-points, spin-polarised): 46 s on 16 vCPUs (Intel Xeon).", "r²SCAN+rVV10 single point (24 atoms, 60 k-points, spin-polarised): 67 s on 16 vCPUs (Intel Xeon).", "Together these used 30 vCPU-minutes."]}}